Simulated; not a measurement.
{"formula": "K2Ga2Se3", "space_group": "C2/m", "property": "effective masses", "method": {"name": "r²SCAN+rVV10 without spin–orbit coupling or phonons, as the bare bands' conductivity masses, averaged over each edge's carriers at 300 K", "program": "The DFT code and BoltzTraP2 26.3.1", "known_error": "In our tests against HSE06 with spin–orbit coupling, r²SCAN's mean masses were 8% off for the electrons of 12 semiconductors and 13% off for the holes of nine, which were mostly too light."}, "notes": ["A carrier's mass is the harmonic mean over directions.", "The distance to the next band is the least at one k-point, among the states within 0.1 eV of the edge.", "Coordinates of k are in the reciprocal axes of the conventional cell.", "The remaining notes are on the crystal's structure and ground state.", "The gap in r²SCAN+rVV10 is typically 20 to 30% too narrow, by our tests."], "values": {"electron_mass_mₑ": 0.29, "electron_masses_by_direction_mₑ": {"at 4° from a": 0.25, "along b": 0.26, "at 4° from the normal to the ab plane": 0.4}, "electron_density_of_states_mass_mₑ": 0.28, "effective_density_of_conduction_states_at_300_K_per_cm3": 3.8e+18, "conduction_bottom_at": "zone-boundary point k = (0, 0, 0.5)", "distance_to_the_next_conduction_band_eV": 1.34, "hole_mass_mₑ": 0.78, "hole_masses_by_direction_mₑ": {"normal to the ab plane": 0.33, "along a": 2.3, "along b": 2.5}, "hole_density_of_states_mass_mₑ": 1.3, "effective_density_of_valence_states_at_300_K_per_cm3": 3.9e+19, "valence_top_at": "zone-boundary point k = (0, 0, 0.5)", "distance_to_the_next_valence_band_eV": 0.83}, "structure": {"cell": {"a": 7.063, "b": 12.217, "c": 9.221, "beta": 104.64}, "sites": [["K", "2a", 0, 0, 0], ["K", "2d", 0, 0.5, 0.5], ["K", "4g", 0, 0.345, 0], ["Ga", "8j", 0.0446, 0.1683, 0.636], ["Se", "4i", 0.2242, 0, 0.7409], ["Se", "8j", 0.2379, 0.1784, 0.2511]], "relaxed_in": "r²SCAN+rVV10", "starting_structure": "a calculated one from the Open Quantum Materials Database"}, "ground_state": {"method": "r²SCAN+rVV10", "program": "dft", "energy_above_hull_meV_per_atom": 0, "magnetic_order": "none"}, "run_times": {"this_property": ["r²SCAN+rVV10 single point with band energies, 6 runs (14 atoms, 24 k-points): from 8 s (bands at 47 k-points) to 32 s (bands at 262 k-points) on 16 vCPUs, summing to 2.2 min.", "BoltzTraP2, band interpolation and Boltzmann transport (14 atoms, 2 bands, 781 irreducible k-points): 27 s on 4 vCPUs (AMD EPYC).", "Together these used 37 vCPU-minutes."]}}